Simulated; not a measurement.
{"formula": "Tl2CeBr5", "space_group": "Pnma", "property": "a calculation that gave no result", "of": {"calculation": "a core-hole calculation", "settings": {"element": "Ce"}}, "method": {"name": "a core-hole calculation in r²SCAN, for the crystal as relaxed in r²SCAN+U (U = 1 eV on Ce)", "program": "VASP 6.6.1"}, "notes": ["The remaining notes are on the crystal's structure and ground state.", "In our tests on UO₂, CeO₂ and CeF₃, the gap in r²SCAN+U was about 1 to 3 eV too narrow (against the measured gaps in Chen and Kaltsoyannis, J. Phys. Chem. C 126, 11426, 2022; Lukens et al., Chemical Science, 2023; and Itoh et al., Journal of Luminescence, 2009).", "r²SCAN+U can choose the wrong magnetic order, or give one to a crystal that really has none."], "caution": "The crystal's structure or ground state is in some doubt; see the notes after the results.", "structure": {"cell": {"a": 13.401, "b": 9.298, "c": 8.525}, "sites": [["Tl", "8d", 0.1704, 0.0071, 0.0609], ["Ce", "4c", 0.0057, 0.25, 0.5749], ["Br", "4c", 0.0052, 0.25, 0.9298], ["Br", "4c", 0.1876, 0.25, 0.381], ["Br", "4c", 0.2912, 0.25, 0.8412], ["Br", "8d", 0.0746, 0.5453, 0.6723]], "relaxed_in": "r²SCAN+U (U = 1 eV on Ce)", "starting_structure": "a calculated one from the Alexandria database"}, "ground_state": {"method": "r²SCAN+U", "program": "our DFT code", "energy_above_hull_meV_per_atom": 0, "magnetic_order": "ferromagnetic", "kind_of_order_is_decided_in_this_method": false}, "notes_on_the_results": {"notes": ["The electrons did not reach self-consistency.", "The remaining notes are on the crystal's structure and ground state.", "The magnetic order is undecided, since the lowest states are too close to rank with confidence.", "The gap depends on the order: in r²SCAN+U and on the same k-points, another state, with opposed spins and no net moment, has a gap that is 0.07 eV wider."]}, "run_times": {"this_calculation": ["VASP, r²SCAN ground state with its core levels (32 atoms, 36 k-points, spin-polarised): 40 min on 16 vCPUs (AMD EPYC).", "VASP, r²SCAN ΔSCF core-level binding energy from a ground state and a core-hole run, with its SCF unconverged (64 atoms, 4 k-points, spin-polarised): 8.6 h on 16 vCPUs (Intel Xeon).", "Together these used 148 vCPU-hours."]}}